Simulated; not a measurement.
{"formula": "ThPS", "space_group": "P4/nmm", "property": "surface energy and work function", "of": {"face": "(1 0 1)", "termination": "S, with P at 0.47 Å beneath it as cut"}, "method": {"name": "r²SCAN on a slab", "program": "dft", "known_error": "In our r²SCAN tests, work functions were 0.2 eV too low on average and up to 0.7 (37 faces of 16 crystals), and five elements' mean surface energies within 21% of measurement; compounds' are untested."}, "notes": ["The surface stress is rough: in our test on one face of a metal, it went from 0.8 to 1.9 N/m with the mesh and the thickness.", "The cut breaks 11.0 Th–S (2.93 Å), 5.5 P–P (2.81 Å) and 5.5 Th–P (2.95 Å) bonds per nm², for the two new faces together.", "The slab is bare and stoichiometric. A learned potential (PET-OMat) chose its cut and starting positions, from which r²SCAN relaxed it, with its middle held. A reconstruction may have been missed, and no other thickness was tried.", "The values leave out spin–orbit coupling.", "The remaining notes are on the crystal's structure and ground state.", "A real form can lie above another if it is made at high pressure or temperature. DFT can also misrank two forms, as r²SCAN puts rutile above anatase, and hcp Co above bcc."], "caution": "Some of these results are doubtful; see the notes after them.", "structure": {"origin_choice": 2, "cell": {"a": 3.972, "c": 8.223}, "sites": [["Th", "2c", 0.25, 0.25, 0.266], ["P", "2a", 0.75, 0.25, 0], ["S", "2c", 0.25, 0.25, 0.6316]], "relaxed_in": "r²SCAN", "starting_structure": "a calculated one from the Materials Project", "slab": {"atoms": 24, "thickness_A": 14.3, "surface_cell": {"a": 3.97, "b": 9.13, "gamma": 90.0}}}, "values": {"surface_energy_J_per_m2": 0.89, "work_function_eV": 3.91, "tensile_surface_stress_averaged_over_directions_N_per_m": 1.2, "outer_atoms_move_out_from_slab_middle_A": {"S": -0.08}}, "ground_state": {"method": "r²SCAN", "program": "dft", "energy_above_hull_meV_per_atom": 30, "magnetic_order": "none"}, "notes_on_the_results": {"notes": ["Relaxed in a learned potential, the crystal itself gains a little by distorting, which may have lowered this surface energy by up to 0.04 J/m².", "The remaining notes are on the crystal's structure and ground state.", "Another structure of this formula, one built by analogy with a form of PaPS, in space group I4/mmm, lies 9 meV per atom below the crystal."]}, "run_times": {"this_property": ["The learned potential PET-OMat, first guess at the structure, which DFT may not use (6 atoms): 8 s on 4 vCPUs (AMD EPYC).", "The learned potential PET-OMat, screening and relaxations of candidate slabs, 3 runs (at most 112 atoms): from 49 s (1 face) to 2.0 min (12 faces) on 16 vCPUs (AMD EPYC), summing to 3.8 min.", "r²SCAN relaxation in a fixed cell, 4 runs (cell with vacuum): from 10 s (12 atoms, 100 k-points, 4 steps) to 6.6 min (48 atoms, 20 k-points, 16 steps) on 16 vCPUs (Intel Xeon), summing to 8.5 min.", "r²SCAN single point, 4 runs: from 17 s (6 atoms, 1,568 k-points) to 66 s (6 atoms, 1,596 k-points) on 4 vCPUs (Intel Xeon), summing to 2.5 min.", "r²SCAN single point, 4 runs: from 25 s (12 atoms, 714 k-points) to 4.7 min (48 atoms, 42 k-points, cell with vacuum) on 16 vCPUs (Intel Xeon), summing to 6.4 min.", "Together these used 5.2 vCPU-hours.", "These runs were for 4 cuts of its faces together."]}}